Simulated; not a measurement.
{"fragment": "SiHCl3", "formula": "SiHCl3", "face": "NiSi₂(111)", "about": "Part of a network of reactions for the thermal atomic layer deposition of NiSi2 on itself. The slab was cut from the crystal at rev-vdW-DF2's lattice (a = 5.437 Å), and is 10.9 Å thick, with its lowest 50% of atoms held and Si outermost. In rev-vdW-DF2 it had the lowest surface energy of 18 endings of 9 low-index faces that aren't polar, each in its smallest cell, at chemical potentials midway between those of the film's equilibria with its two neighbouring solids. In rev-vdW-DF2's tests of this slab with Cl, CO and an adatom, a finer k-mesh than the energies' moved an energy of adsorption by up to 0.02 eV (2.5%), a wider cell (where the site was the same) by 0.009 eV (1.1%), and more held layers by 0.01 eV (1.2%), where the percentages are of those energies' mean size.", "method": "Plane-wave PAW DFT. rev-vdW-DF2 made the structures and vibrations, from starts that learned potentials proposed, and r²SCAN+rVV10, optB88-vdW and RPBE are single points on those structures. optB88-vdW is close kin to rev-vdW-DF2, so their agreement shows little, and RPBE has no dispersion, so it binds large fragments too weakly. A star marks what is adsorbed. Each fragment is alone in its cell on a clean face, where a film that grows is crowded and rough. Energies are electronic, with no zero-point energy unless they say so. The slab is Ni36Si72, with its lowest 54 atoms held, in a cell of 1.15 nm² by 30 Å, with a dipole correction. Its k-mesh is 2×2 shifted for structures and 3×3 shifted for energies, which are extrapolated from a Gaussian smearing of 0.2 eV. Each energy had a search for lower electronic states. rev-vdW-DF2's also tested for a magnet, and the other methods have spin only where it found one. Free molecules and solids were relaxed in rev-vdW-DF2 too, in cells and meshes of their own, and each method has one cutoff for them and the slab. Atoms count as bonded within 1.22 times the sum of their covalent radii plus 0.1 Å, and hollows of different stacking aren't told apart. Wavenumbers are with the slab held still, so by the reduced mass the stretch of a bond to one of its atoms is too low, by up to about half where that atom is much the lighter.", "search": "The learned potential PET-MAD relaxed 112 starts, which were made by bringing the free molecule down onto the face, so a form that lies behind a barrier isn't among them. It then tried 64 changes to the lowest. Another learned potential relaxed 144 more starts. DFT relaxed 4 of the proposed structures.", "known_errors": ["Against 9 binding energies of H, O and small molecules on Ru, Rh and Ir, derived from measurements, the mean absolute error was 0.33 eV (29% of the mean size) in rev-vdW-DF2, 0.49 (43%) in r²SCAN+rVV10, 0.33 (29%) in optB88-vdW and 0.29 (25%) in RPBE. In rev-vdW-DF2, all of them were too strong. RPBE's error is mostly that of NH₃ and two alkanes, which it binds too weakly or not at all. In rev-vdW-DF2, 7 differences between them of over 0.2 eV (0.61 on average) were 25% off, and 100% had the right sign. So rev-vdW-DF2 missed our pass mark (0.2 eV and 25%, with differences under 50% off and 85% right in sign). Trends between faces are barely tested. No measured case had a halogen, a precursor or a large ligand, or was on Mo or a compound.", "A random 75 early fragments were searched again, about three times as hard and from another seed. In rev-vdW-DF2 that found a state over 0.1 eV lower (3% of a mean formation energy) in 6 of them, by at most 0.8 eV. The larger ones among them had had about 50 to 65 starts on PET-MAD, where later ones have 112."], "adsorption_energy_eV": {"reaction": "SiHCl3(g) → SiHCl3*", "rev-vdW-DF2": -0.39, "r²SCAN+rVV10": -0.41, "optB88-vdW": -0.5, "RPBE": 0.23, "range": "0.73 eV, 191% of their mean size (0.11 eV without RPBE)", "signs": "differ, but only by RPBE's"}, "formation_energy_eV": {"reaction": "3 HCl(g) + SiH4(g) → SiHCl3* + 3 H2(g)", "rev-vdW-DF2": -2.81, "r²SCAN+rVV10": -2.94, "optB88-vdW": -3.0, "RPBE": -1.91, "range": "1.09 eV, 41% of their mean size (0.19 eV without RPBE)", "signs": "agree"}, "desorption": {"about": "Whole, by detailed balance with an ideal gas, assuming that every collision sticks with no barrier, on 15 sites a nm². It may react sooner. The adsorbate's atoms vibrate harmonically on a rigid slab, with imaginary modes and those under 50 cm⁻¹ raised to that, which understates the entropy of what is loosely bound.", "°C": [200, 300, 400], "rev-vdW-DF2_zero_point_change_on_adsorbing_eV": 0.02, "free_energy_of_adsorption_at_10_Pa_eV": {"rev-vdW-DF2": [0.8, 1.03, 1.26], "r²SCAN+rVV10": [0.78, 1.02, 1.25], "optB88-vdW": [0.69, 0.92, 1.15]}, "log10_rate_constant_per_s": {"rev-vdW-DF2": [12.3, 12.9, 13.2], "r²SCAN+rVV10": [12.2, 12.7, 13.1], "optB88-vdW": [11.2, 11.9, 12.4], "range": [1.1, 1.0, 0.8]}, "unbound_at_this_structure_or_too_weakly_bound_for_a_rate_in": ["RPBE"]}, "in_rev-vdW-DF2": {"bonded": "no bond to the slab", "bonds_to_the_slab_Å": "none, and the nearest contact is 3.85 Å", "own_bonds_Å": {"Cl1–Si2": 2.05, "Si2–H3": 1.48, "Si2–Cl4": 2.05, "Si2–Cl5": 2.05}, "bader_charge_e": -0.04, "bader_charges_e": {"Cl1": -0.74, "Si2": 2.8, "H3": -0.61, "Cl4": -0.74, "Cl5": -0.74}, "work_function_eV": {"clean": 4.74, "with_it": 4.4}, "largest_move_of_a_slab_atom_Å": 0.01, "wavenumbers_cm-1": "16 19 20 39 46 46 163 164 236 466 561 562 767 768 2234", "structure_Å": "Cl1 0.00 0.00 3.23; Si2 0.00 1.93 3.90; H3 0.00 1.93 5.38; Cl4 -1.67 2.90 3.23; Cl5 1.67 2.90 3.23"}, "run_times": ["a search for a fragment's poses with the learned potential PET-MAD (113 atoms): 843 s on 16 vCPUs (Intel Xeon).", "relaxations with a learned potential, and not DFT (113 atoms): 14 s on one shared H100.", "rev-vdW-DF2 relaxation of a slab, 5 runs (108 to 113 atoms): 33 to 248 s each on 16 vCPUs (AMD EPYC).", "rev-vdW-DF2 single point on a slab, with a search for lower electronic states, 3 runs (108 to 113 atoms): 26 to 335 s each on 16 vCPUs (AMD EPYC).", "r²SCAN+rVV10 single point on a slab, with a search for lower electronic states, 2 runs (108 to 113 atoms): 154 to 330 s each on 16 vCPUs (AMD EPYC).", "optB88-vdW single point on a slab, with a search for lower electronic states, 2 runs (108 to 113 atoms): 47 to 106 s each on 16 vCPUs (AMD EPYC).", "RPBE single point on a slab, with a search for lower electronic states, 2 runs (108 to 113 atoms): 34 to 72 s each on 16 vCPUs (AMD EPYC).", "rev-vdW-DF2 force constants of an adsorbate by finite differences in the DFT code (113 atoms): 690 s on 16 vCPUs (AMD EPYC)."]}